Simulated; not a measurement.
{"formula": "Ba3P3O10Cl", "space_group": "Pca2_1", "property": "an insulator's quasiparticle gap, as photoemission measures it", "method": {"name": "G₀W₀, starting from the crystal as relaxed in r²SCAN", "program": "dft", "settings": {"start": "HSE06"}, "as_run": ["G₀W₀ from HSE06, by the DFT code, on the structure that r²SCAN relaxed in the DFT code, with the screening's full dependence on frequency and without spin–orbit coupling or phonons."], "by_quantity": ["band gap, least direct gap: G₀W₀ from HSE06"], "in_general": "One step of many-body perturbation theory corrects a starting functional's band edges for screened exchange and correlation. Excitons, phonons and spin–orbit coupling, which usually lower absorption edges, are left out. Started from r²SCAN it averaged 0.1 eV above 24 simple solids' measured gaps, and started from HSE06 0.3, scattering by 0.2. From r²SCAN, shallow filled d levels left gaps too narrow, by 1.4 eV in CuCl and 0.5 in ZnO, probably partly because our basis is incomplete. The DFT code calculates the quasiparticle levels. Our own scripts extrapolate them in plane waves and k-points, interpolate the corrections onto the crystal's denser bands, and for heavy atoms may estimate spin–orbit coupling from its effect in r²SCAN."}, "notes": ["G₀W₀ from HSE06, by the DFT code, on the structure that r²SCAN relaxed in the DFT code, with the screening's full dependence on frequency and without spin–orbit coupling or phonons."], "values": {"band_gap_by_G₀W₀_from_HSE06_in_eV": 8.86, "least_direct_gap_by_G₀W₀_from_HSE06_in_eV": 8.86, "excess_of_the_least_direct_gap_over_the_band_gap_by_G₀W₀_from_HSE06_in_eV": 0}, "structure": {"cell": {"a": 14.265, "b": 5.607, "c": 14.203}, "sites": [["Ba", "4a", 0.0582, 0.0126, 0], ["Ba", "4a", 0.1838, 0.5013, 0.4265], ["Ba", "4a", 0.2027, 0.9981, 0.7127], ["P", "4a", 0.0327, 0.4997, 0.6537], ["P", "4a", 0.0833, 0.5132, 0.8605], ["P", "4a", 0.1789, 0.4904, 0.1306], ["O", "4a", 0.0085, 0.5159, 0.9361], ["O", "4a", 0.0243, 0.5377, 0.7637], ["O", "4a", 0.0484, 0.2415, 0.6315], ["O", "4a", 0.0686, 0.4099, 0.1247], ["O", "4a", 0.0988, 0.6769, 0.6103], ["O", "4a", 0.1381, 0.2809, 0.8577], ["O", "4a", 0.1469, 0.731, 0.8652], ["O", "4a", 0.1864, 0.7347, 0.0854], ["O", "4a", 0.2096, 0.4855, 0.2322], ["O", "4a", 0.2219, 0.2904, 0.072], ["Cl", "4a", 0.1204, 0.9979, 0.3605]], "relaxed_in": "r²SCAN", "starting_structure": "a measured one from the Crystallography Open Database"}, "notes_on_the_results": {"notes": ["Band gap by G₀W₀: 8.86 eV, direct, at Γ.", "In HSE06, G₀W₀'s two edge states lie 7.04 eV apart. With bare exact exchange in place of HSE06's exchange and correlation they would lie 15.1 eV apart, so screening takes back 6.2 eV. The quasiparticles' weights Z are 0.82 at the top and 0.88 at the bottom.", "Convergence: 6 k-points, with the screening and the empty bands cut off at 100 eV, give an unconverged 8.24 eV. Extrapolating the mesh, from 3 and 6 points, changes that by −0.01 eV. Extrapolating the basis, by runs with harder PAW files and cutoffs of up to 260 eV on a coarser mesh, from r²SCAN, and by a remainder that is fitted to higher cutoffs in small cells, changes it by +0.63 eV. The numerical error is about ±0.10 eV, mostly from the basis.", "Spin–orbit coupling changes r²SCAN's gap by under 0.02 eV."], "on_the_method": {"caveats": ["The numerical error is about ±0.10 eV, mostly from the basis."], "uncertainty_of_the_calculation": {"band gap": "0.1 eV"}}}, "run_times": {"this_calculation": ["G₀W₀@HSE06 quasiparticle energies with their ground state, 2 runs (68 atoms, 2,803 bands, 100 eV screening cutoff): 4.1 min (3 k-points) and 7.7 min (6 k-points) on 60 vCPUs (AMD EPYC).", "G₀W₀@r²SCAN quasiparticle energies with their ground state (68 atoms, 2 k-points, 2,803 bands, 100 eV screening cutoff): 88 s on 16 vCPUs (AMD EPYC).", "G₀W₀@r²SCAN quasiparticle energies with their ground state, 3 runs (68 atoms, 2 k-points): from 1.8 min (2,999 bands, 105 eV screening cutoff) to 20 min (11,038 bands, 260 eV screening cutoff) on 60 vCPUs (AMD EPYC), summing to 28 min.", "r²SCAN single point with band energies (68 atoms, 8 k-points, bands at 2 k-points): 53 s on 16 vCPUs (Intel Xeon).", "r²SCAN+SOC single point with band energies (68 atoms, 8 k-points, with a search for the band edges over many further k-points): 4.4 min on 16 vCPUs (AMD EPYC).", "Together these used 41 vCPU-hours."]}}